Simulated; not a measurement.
{"formula": "Pd2PtSn2", "space_group": "Cmc2_1", "property": "relaxed structure and formation energy", "method": {"name": "r²SCAN", "program": "our DFT code", "known_error": "On alloys and other crystals with few anions or none in our tests, it missed measured formation enthalpies by 0.05 eV per atom and volumes by 1.5% on average. Its competing phases and elements may have used any of our builds. Put on one zero, their energies agreed within 0.13 meV per atom in nine of ten, but about one magnetic run in fifty ended in another state."}, "notes": ["A learned potential took the relaxation's first steps, and DFT finished it. No distortion of lower symmetry was looked for, except any that an order of spins or orbitals brings, so the crystal may be unstable against one.", "The values with spin–orbit coupling rest on a further run, with no atom moved. All the others leave it out. In our tests on six compounds, our DFT code and VASP differed by 0.01 eV per atom on average in the coupling's effect on the formation energy.", "The hull is built from a list of measured and predicted phases of these elements, in the same method. Most of those were relaxed by a learned potential and then loosely by DFT, which in a few left the potential's cell as it was.", "In our tests the cohesive energies of 22 transition metals missed by 0.4 eV per atom on average, and a compound carries its elements' errors in proportion.", "The states at the Fermi level are averaged over about 0.1 eV.", "A label such as Pd1 counts that element's sites, in the structure's order.", "The formation energy is relative to fcc Pd (ferromagnetic in r²SCAN, unlike the real metal; the moments lower that metal by about 10 meV per Pd atom), fcc Pt and grey Sn.", "Our list of phases has no other structure of this formula, so none was compared.", "r²SCAN puts grey tin, the reference for Sn, about 0.1 eV per atom too far below white tin, the metal (against the real difference in Mehl et al., arXiv:2010.07168). So a metal's formation energy can be about 0.1 eV too high for each Sn atom, as our fit to measured intermetallics also finds, with a wide scatter. That changes its energy above the hull only where elemental Sn is a competing phase."], "values": {"formation_energy_eV_per_atom": -0.481, "energy_above_hull_meV_per_atom": 79, "cohesive_energy_eV_per_atom": 4.56, "band_gap_eV": 0.0, "states_at_fermi_level_per_eV_per_atom": 0.34, "unenhanced_sommerfeld_coefficient_mJ_per_K2_per_mol_of_atoms": 0.8, "density_g_per_cm3": 11.96, "volume_Å3_per_atom": 17.92, "magnetic_order": "none", "formation_energy_with_spin_orbit_eV_per_atom": -0.459, "band_gap_with_spin_orbit_eV": 0.0, "states_at_fermi_level_with_spin_orbit_per_eV_per_atom": 0.34, "dimensions_of_bonding": 3, "is_polar": true, "nearest_neighbours_Å": {"Pd–Sn": 2.68, "Pt–Sn": 2.68}, "neighbours": {"Pd1": "5 Sn (1 at 2.68, 2 at 2.74 and 2 at 2.76 Å), 4 Pd (1 at 2.91, 1 at 3.02 and 2 at 3.03 Å) and 2 Pt at 2.97 Å", "Pd2": "6 Sn (3 at 2.74, 2 at 2.79 and 1 at 3.21 Å), 2 Pd at 2.91 and 3.02 Å and 3 Pt (2 at 2.93 and 1 at 3.06 Å)", "Pt": "6 Sn (5 at 2.68 to 2.92 and 1 at 3.31 Å) and 5 Pd (2 at 2.93, 2 at 2.97 and 1 at 3.06 Å)", "Sn1": "3 Pt (2 at 2.68 and 1 at 2.73 Å) and 5 Pd (4 at 2.68 to 2.79 and 1 at 3.21 Å)", "Sn2": "6 Pd (4 at 2.74 and 2 at 2.76 Å), 3 Pt (1 at 2.83, 1 at 2.92 and 1 at 3.31 Å) and 2 Sn at 3.27 Å"}, "lowest_mixture_of_other_formulas": [{"formula": "Pd2Sn", "space_group": "Pnma", "share_of_atoms": 0.6, "formation_energy_eV_per_atom": -0.528, "structure_is_from": "the Materials Project"}, {"formula": "PtSn", "space_group": "P6_3/mmc", "share_of_atoms": 0.4, "formation_energy_eV_per_atom": -0.607, "structure_is_from": "the Materials Project"}], "energy_above_that_mixture_meV_per_atom": 79}, "structure": {"cell": {"a": 4.282, "b": 14.627, "c": 5.724}, "sites": [["Pd", "4a", 0, 0.0342, 0], ["Pd", "4a", 0, 0.1618, 0.4142], ["Pt", "4a", 0, 0.3616, 0.2586], ["Sn", "4a", 0, 0.2168, 0.9573], ["Sn", "4a", 0, 0.4456, 0.7951]], "relaxed_in": "r²SCAN", "before_relaxation": {"source": "a calculated one from the Alexandria database", "space_group": "Cmc2_1", "cell": {"a": 4.366, "b": 14.749, "c": 5.668}, "sites": [["Pd", "4a", 0, 0.0332, 0], ["Pd", "4a", 0, 0.1625, 0.4285], ["Pt", "4a", 0, 0.3639, 0.2702], ["Sn", "4a", 0, 0.2172, 0.9604], ["Sn", "4a", 0, 0.4424, 0.7925]]}}, "notes_on_the_results": {"notes": ["No lower state came from starting with parallel or opposed spins."]}, "run_times": {"relaxation_and_ground_state": ["The learned potential PET-MAD, first guess at the structure, which DFT may not use (10 atoms): 14 s on 4 vCPUs (AMD EPYC).", "Our DFT code, r²SCAN single point, 7 runs (10 atoms): from 13 s (192 k-points, light settings) to 32 s (480 k-points) on 4 vCPUs (AMD EPYC), summing to 2.4 min.", "Our DFT code, r²SCAN single point, 5 runs (spin-polarised, light settings): from 16 s (10 atoms, 200 k-points) to 43 s (20 atoms, 96 k-points) on 16 vCPUs (AMD EPYC), summing to 2.3 min.", "Our DFT code, r²SCAN relaxation, 2 runs (10 atoms, 6 steps): 16 s (216 k-points) and 26 s (480 k-points) on 16 vCPUs (AMD EPYC).", "Our DFT code, r²SCAN single point with band energies (10 atoms, 240 k-points, bands at 238 k-points): 28 s on 16 vCPUs (AMD EPYC).", "Our DFT code, r²SCAN single point with density of states (10 atoms, 135 k-points, 1,080-point k-mesh for the density of states): 15 s on 16 vCPUs (AMD EPYC).", "Our DFT code, r²SCAN+SOC single point with density of states (10 atoms, 135 k-points, 1,080-point k-mesh for the density of states): 45 s on 16 vCPUs (AMD EPYC).", "Together these used 83 vCPU-minutes."]}}